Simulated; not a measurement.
{"material": "amorphous Si₆₅La₃₅ oxynitride with 43% N", "nominal_atomic_percent": {"La": 13.99, "N": 25.81, "O": 34.22, "Si": 25.98}, "how_its_cells_were_made": "The learned potential PET-MAD-S 1.6 cooled 6 melts of about 100 atoms (starting temperature 3800 to 4400 K) at 84 to 96 K/ps, with its pressure corrected to DFT's, to 45% of their starting temperature, and then to 300 K in a few ps. VASP, in r²SCAN+rVV10 without spin, then relaxed each glass's atoms and volume at 0 K. Springs kept the hot anions from pairing. So fast a quench leaves more disorder than a real glass has, and the composition may really crystallise or unmix.", "cell": "Number 6 of 6. One cell's values scatter about the glass's.", "atoms_in_the_cell": {"La": 14, "N": 26, "O": 34, "Si": 26}, "structure": {"method": "A learned potential's quench, last relaxed in r²SCAN+rVV10 by our DFT code.", "cubic_cell_side_angstrom": 11.08, "positions_angstrom": {"La": [[2.1, 4.16, 10.63], [9.33, 7.91, 2.64], [5.79, 0.38, 3.98], [10.57, 0.16, 4.15], [0.97, 4.36, 6.7], [11.02, 10.45, 0.62], [4.16, 10.94, 10.86], [4.79, 7.31, 0.05], [7.64, 7.6, 7.88], [8.08, 1.62, 1.74], [2.6, 2.35, 3.04], [3.15, 9.0, 7.02], [8.22, 2.12, 6.24], [4.77, 5.08, 7.91]], "N": [[5.19, 0.08, 8.53], [6.85, 3.73, 10.92], [1.75, 7.01, 2.65], [1.38, 8.12, 8.59], [0.62, 1.92, 8.53], [3.46, 4.27, 5.99], [1.62, 10.87, 7.42], [4.77, 2.04, 10.31], [4.07, 2.58, 7.68], [0.15, 6.63, 6.51], [8.65, 7.18, 5.43], [8.21, 11.02, 11.04], [9.97, 8.73, 7.21], [10.15, 0.54, 6.54], [4.94, 4.97, 3.75], [10.39, 10.72, 9.2], [8.9, 2.07, 9.32], [7.7, 4.69, 4.26], [8.05, 10.58, 8.16], [10.75, 2.23, 0.26], [6.34, 5.92, 1.4], [3.34, 6.96, 5.09], [2.68, 9.11, 1.11], [2.26, 6.66, 10.92], [0.91, 4.41, 1.64], [10.87, 4.29, 9.41]], "O": [[8.88, 5.55, 0.02], [6.61, 7.1, 3.88], [6.48, 6.03, 6.45], [5.9, 9.38, 10.85], [9.9, 6.81, 8.99], [6.55, 2.67, 8.34], [2.02, 4.77, 4.03], [9.58, 10.31, 2.37], [6.21, 2.59, 2.96], [5.86, 3.1, 5.52], [6.61, 10.7, 1.94], [8.32, 4.59, 8.76], [8.28, 1.22, 4.11], [4.45, 4.77, 10.27], [10.67, 8.73, 4.51], [1.18, 2.08, 5.68], [6.54, 0.34, 6.16], [3.9, 7.45, 8.79], [6.68, 6.39, 9.87], [3.11, 9.28, 3.83], [1.84, 0.08, 10.29], [9.94, 3.65, 5.27], [5.95, 9.01, 7.15], [3.89, 1.63, 4.89], [10.51, 5.62, 3.57], [1.36, 10.94, 2.67], [7.93, 8.45, 1.03], [3.95, 3.4, 1.28], [9.41, 3.62, 2.44], [4.4, 7.33, 2.55], [3.84, 0.26, 2.29], [2.33, 5.44, 8.52], [0.05, 8.12, 0.94], [0.28, 2.12, 2.88]], "Si": [[8.75, 0.32, 9.54], [7.21, 9.83, 0.66], [1.0, 5.49, 2.93], [6.38, 10.55, 7.53], [3.09, 7.64, 3.58], [7.36, 6.24, 5.08], [5.04, 3.47, 0.04], [11.03, 7.54, 7.95], [10.89, 3.13, 1.7], [7.63, 3.23, 9.43], [9.6, 5.32, 9.62], [10.56, 2.63, 9.67], [9.4, 4.37, 3.94], [2.74, 10.14, 2.45], [10.19, 7.76, 5.72], [9.73, 10.35, 7.6], [2.36, 6.94, 9.24], [3.52, 5.33, 4.73], [1.0, 0.24, 8.95], [1.65, 7.72, 1.04], [7.22, 5.46, 0.07], [5.64, 6.28, 2.85], [5.09, 1.76, 8.68], [6.19, 3.8, 4.04], [4.21, 2.75, 6.04], [0.69, 1.15, 6.88]]}}, "density": {"method": "The volume that VASP's r²SCAN+rVV10 gave after the learned potential's quench.", "known_error": "It was 4% from the measured density (root mean square) in 45 oxide glasses and dense films.", "g_per_cm3": 4.37}, "thermal_conductivity": {"method": "Calculated by the harmonic theory of Allen and Feldman, in r²SCAN+rVV10 without spin, by our plane-wave PAW DFT code. That relaxed the cell's atoms again at its volume, to 0.003 eV/Å, and found its force constants by perturbation theory, at 500 eV and Γ. They were interpolated to 4×4×4 wavevectors, with the long-ranged forces of the Born charges. A mode's diffusivity sums its couplings to the others by the heat flux, and we gave that sum's delta function a Gaussian's standard deviation of 1.4 meV, which is four spacings of the lower half of the modes. The modes have Bose–Einstein statistics, and the structure is frozen at every temperature. Anharmonicity, the long free paths of sound waves, any electrons' heat and a film's interfaces are left out.", "known_error": "It usually reads low, and it failed its check on films. For about 55 bulk oxide glasses at room temperature, it gave a median 0.8 of the measured value, and 0.65 to 1.1 for eight in ten. About a quarter of those were measured as diffusivities, which we multiplied by our own heat capacities. For 19 oxide and nitride films the median was 0.8 too, but that range was 0.5 to 1.6, and it predicted the changes between one laboratory's films no better than assuming none. In–Zn and In–Ga–Zn oxides read 0.45 to 0.75, and no oxide of Hf or Zr could be checked. Other temperatures are nearly unchecked, and the cold values can be much lower still, as Si₃N₄'s was at 100 K.", "at_300_k_w_per_m_k": 0.684, "along_x_y_and_z_at_300_k_w_per_m_k": [0.685, 0.661, 0.707], "by_temperature_w_per_m_k": {"100 K": 0.328, "150 K": 0.461, "200 K": 0.559, "250 K": 0.631, "300 K": 0.684, "400 K": 0.757, "500 K": 0.801, "600 K": 0.828}}, "dielectric_response": {"method": "Perturbation theory in r²SCAN+rVV10 by our DFT code, on a shifted 2×2×2 mesh, with the ions' part from the harmonic modes at Γ. One soft mode can dominate that part in a cell.", "known_error": "These weren't themselves checked against measurements. In 356 oxide cells both constants were a median 2% above those of a method in VASP, whose static constant erred by about 25% against measured oxides. That one was 1.6 to 1.8 times too high for five of nine films with much La or Zr, and only 0.4 to 0.6 of the four highest measured constants, those of Nb₂O₅, SrTa₂O₆, LaLuO₃ and a bismuth borate.", "electronic_dielectric_constant": 3.8, "static_dielectric_constant": 15.6, "mean_born_charges_e": {"La": 4.05, "N": -2.48, "O": -2.19, "Si": 3.16}}, "run_times": ["r²SCAN+rVV10 relaxation, perturbation theory with a field and Allen–Feldman sums in our DFT code (100 atoms): 466 s on 16 vCPUs (AMD EPYC)."]}